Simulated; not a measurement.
{"formula": "NaOsO3", "space_group": "Pnma", "property": "relaxed structure and ground state", "method": {"name": "r²SCANh", "program": "dft", "in_general": "The crystal is relaxed with density functional theory in a plane-wave PAW code, using r²SCANh, a hybrid of r²SCAN with a tenth of exact exchange, with spin. DFT starts from a learned potential's guess (PET-MAD or PET-OMat) where that lies near the starting structure, and from the starting structure too where the guess goes far. A few collinear magnetic orders are tried wherever a moment survives, and the relaxation keeps the starting symmetry unless such an order lowers it. All this is at 0 K, for perfectly ordered crystals, without zero-point energy, spin–orbit coupling, a Hubbard U or long-range dispersion forces. Here r²SCAN relaxes each crystal first and searches its magnetic orders. r²SCANh then relaxes it again on a coarser k-mesh, and its energy is corrected to the usual mesh by the change that r²SCAN shows between the two. That leaves an error of about 2 meV per atom in an insulator, and up to 20 in a metal. Where both functionals give a crystal no moments and a gap of over 0.15 eV, and r²SCAN shows that the coarser mesh displaces its structure, that is corrected in the same way."}, "values": {"volume_Å3_per_atom": 10.73, "density_g_per_cm3": 8.08, "formation_energy_eV_per_atom": -1.421, "band_gap_eV": 1.49, "least_direct_gap_eV": 1.54, "magnetic_order": "antiferromagnetic", "net_spin_moment_μB_per_formula_unit": 0.0, "largest_atomic_spin_moment_μB": 1.19}, "structure": {"cell": {"a": 5.363, "b": 7.546, "c": 5.304}, "sites": [["Na", "4c", 0.0375, 0.25, 0.4914], ["Os", "4a", 0, 0, 0], ["O", "4c", 0.4864, 0.25, 0.5801], ["O", "8d", 0.2093, 0.5408, 0.7078]], "relaxed_in": "r²SCANh", "starting_structure": "a calculated one from the Materials Project", "before_relaxation": {"space_group": "Pnma", "cell": {"a": 5.4, "b": 7.564, "c": 5.301}, "sites": [["Na", "4c", 0.0426, 0.25, 0.4888], ["Os", "4a", 0, 0, 0], ["O", "4c", 0.4769, 0.25, 0.5874], ["O", "8d", 0.2069, 0.5451, 0.7044]]}}, "notes_on_the_results": {"notes": ["Relaxed NaOsO₃: space group Pnma, 20 atoms in the primitive cell, 10.73 Å³ per atom, 8.08 g/cm³", "Neighbours: Na has 10 O (8 at 2.29 to 2.64 and 2 at 2.99 to 3.04 Å) [2 more O at 3.23 Å]. Os has 6 O (2 at 1.93 and 4 at 1.94 Å) [OsO₆ octahedron]. O1 has 2 Os at 1.94 Å (154° apart) and 4 Na (2 at 2.29 to 2.45 and 2 at 2.99 to 3.04 Å). O2 has 2 Os at 1.93 and 1.94 Å (154° apart) and 3 Na (1 at 2.32, 1 at 2.57 and 1 at 2.64 Å). The shortest Na–Os distance is 3.12 Å, Na–Na 3.71 Å and Os–Os 3.77 Å.", "Formation energy: −1.421 eV per atom, from bcc Na (space group Im-3m), hcp Os (space group P6_3/mmc) and O₂ molecules.", "Magnetism: antiferromagnetic, with no net moment. Spins are opposed in all of the Os–Os pairs at 3.77 Å and in none at 5.30 Å. The spins form alternating (110) layers, 2.2 Å apart. The pairs that O bridges at over 140° are Os–O–Os at 3.77 Å (154°), all opposed. The moments within atomic spheres, whose radii are about 0.4 of each atom's shortest bond and so grow with it, are Os ±1.19 μB. r²SCAN searched the magnetic orders from 18 collinear starts, and its best with opposed spins was then relaxed in r²SCANh, as were parallel spins. In r²SCANh it lies 362 meV per Os below them. Only one of the two has a gap, so they may differ in the state of their orbitals and not just in the coupling of their spins. Their moments differ in size, with 0.83 μB on an atom of Os for parallel spins and 1.19 for opposed, so they may differ in their spin state too. So that difference isn't given as the energy between orders. In r²SCAN itself, the best order with opposed spins lies 201 meV per Os below parallel spins. The parallel state has little or no gap there.", "r²SCAN had relaxed the crystal to 10.80 Å³ per atom.", "Band gap (r²SCANh): 1.49 eV, indirect, from a point near k = (0.02, 0.13, 0.21) to a point near k = (0.26, 0.03, 0.26). The least direct gap is 1.54 eV, at a point near k = (0.26, 0.03, 0.26). On this structure r²SCAN's gap is 0.60 eV, and its least direct gap is 0.65 eV. Here k is in the reciprocal axes of the conventional cell."]}, "run_times": {"this_calculation": ["r²SCAN single point, 9 runs (20 atoms): from 9 s (32 k-points, spin-polarised) to 26 s (96 k-points, spin-polarised, light settings) on 4 vCPUs, summing to 2.7 min.", "r²SCAN single point, 21 runs (spin-polarised): from 7 s (20 atoms, 128 k-points, light settings) to 28 s (40 atoms, 50 k-points, light settings) on 16 vCPUs, summing to 5.4 min.", "r²SCAN relaxation, 8 runs (spin-polarised): from 13 s (20 atoms, 96 k-points, 4 steps) to 56 s (40 atoms, 54 k-points, 6 steps) on 16 vCPUs, summing to 4.8 min.", "r²SCAN single point (20 atoms, 96 k-points, spin-polarised, light settings): 54 s on 16 vCPUs (Intel Xeon).", "r²SCANh single point, 2 runs (20 atoms, 32 k-points, spin-polarised): 24 to 73 s each on 16 vCPUs.", "PBEsol+U single point, 13 runs (20 atoms, 18 k-points, spin-polarised): 7 to 9 s each on 4 vCPUs (AMD EPYC), summing to 1.8 min.", "r²SCANh single point, 5 runs (20 atoms, 32 k-points, spin-polarised): 87 s to 3.5 min each on 16 vCPUs (AMD EPYC), summing to 12 min.", "PBEsol+U search for the lowest filling of the orbitals, 2 runs (20 atoms, 18 k-points, spin-polarised, light settings): 2.0 to 2.3 min each on 4 vCPUs (AMD EPYC).", "r²SCANh relaxation (20 atoms, 32 k-points, spin-polarised, 5 steps): 2.0 min on 16 vCPUs (Intel Xeon).", "r²SCANh relaxation (20 atoms, 32 k-points, spin-polarised, 6 steps): 6.5 min on 16 vCPUs (AMD EPYC).", "r²SCAN single point with band energies, 3 runs (20 atoms, 200 k-points, spin-polarised): from 14 s (bands at 60 k-points) to 19 s (bands at 181 k-points) on 16 vCPUs (AMD EPYC), summing to 48 s.", "r²SCANh single point with band energies (20 atoms, 32 k-points, bands at 6 k-points, spin-polarised): 32 s on 16 vCPUs (AMD EPYC).", "Together these used 9.8 vCPU-hours."]}}